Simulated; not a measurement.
{"formula": "Sc4RhPd3", "space_group": "P4/mmm", "property": "Bader charges", "method": {"name": "r²SCAN, with Bader's analysis of the density", "program": "our DFT code", "known_error": "In our tests on over 100 crystals, our DFT code's and VASP's mean charges of an element differed by 0.01 e in the median, and by about 0.3 e at most, in perchlorates, where our DFT code's match a calculation with all the electrons."}, "notes": ["A Bader charge is not an oxidation state: in a salt it's usually smaller, and in an alloy it also counts how the atoms share the space.", "Our own script averages the atoms' charges, and gives any maximum of the density on a bond between two like atoms of a non-metal or metalloid to those atoms.", "Electrons between the atoms, as in an electride, count as an atom's unless the density has a maximum there."], "structure": {"cell": {"a": 3.255, "c": 13.243}, "sites": [["Sc", "2g", 0, 0, 0.1206], ["Sc", "2g", 0, 0, 0.3735], ["Rh", "1c", 0.5, 0.5, 0], ["Pd", "1d", 0.5, 0.5, 0.5], ["Pd", "2h", 0.5, 0.5, 0.2476]], "relaxed_in": "r²SCAN", "starting_structure": "a calculated one from the Alexandria database"}, "values": {"mean_charges_e": {"Sc": 1.59, "Rh": -1.68, "Pd": -1.56}, "mean_basin_volumes_Å3": {"Sc": 10.7, "Rh": 24.2, "Pd": 24.4}}, "ground_state": {"method": "r²SCAN", "program": "our DFT code", "energy_above_hull_meV_per_atom": 4, "magnetic_order": "none"}, "run_times": {"this_property": ["Our DFT code, r²SCAN single point with Bader charges (8 atoms, 676 k-points): 23 s on 4 vCPUs (AMD EPYC)."]}}